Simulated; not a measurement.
{"formula": "In2Ta3S6", "space_group": "R32", "property": "optical response and colour of a metal", "method": {"name": "r²SCAN", "program": "dft", "known_error": "In our tests on 21 metals, its reflectance near 633 nm missed the measured one by 4 percentage points in the median, but by 19 to 28 in copper, TiN and AuAl₂, and in an earlier test by 38 in VN."}, "notes": ["The spectrum is that of independent particles, without local fields or spin–orbit coupling. The free electrons' damping isn't calculated, but taken as 0.1 eV. The transitions between bands are smeared by 0.1 eV, and their lifetimes, which would smooth peaks and dips, are left out.", "A reflectance is a flat surface's at normal incidence, and the colour is that of its mirror reflection in daylight. They and ε are means over polarisations. The film is free-standing and has that mean ε, and the sunlight is AM1.5G. The sphere is far smaller than the wavelength, and a value for a range is a mean over photon energy. The dip is the lowest clear local minimum from 390 to 750 nm, and its place is only rough.", "Local fields would change ε most for light polarised perpendicular to its layers.", "The lowest plasmon is taken as the first energy at which ε₁ rises through zero with an ε₂ under 2, or under 5 if that zero is sharp. The strongest peak of energy loss can lie far higher. Over 8 eV ε₁ often grazes zero, so the plasmon can be many eV wide, and another zero could have counted. Its energy hasn't been tested against measurement."], "caution": "The crystal's structure or ground state is in some doubt; see the notes after the results.", "structure": {"cell": {"a": 5.793, "c": 25.495}, "sites": [["In", "6c", 0, 0, 0.1419], ["Ta", "3a", 0, 0, 0], ["Ta", "6c", 0, 0, 0.3332], ["S", "18f", -0.0017, 0.331, 0.6058]], "relaxed_in": "r²SCAN", "starting_structure": "a calculated one from the Materials Project"}, "values": {"unscreened_plasma_energy_of_free_electrons_eV": 2.15, "least_unscreened_plasma_energy_over_polarisations_eV": 0.54, "polarisation_of_plasmon_and_onset": "across c", "lowest_plasmon_eV": 19.95, "interband_onset_eV": null, "reflectance_percent": {"450 nm": 41, "550 nm": 29, "633 nm": 35, "650 nm": 37}, "permittivity_at_633_nm": {"ε1": 7.5, "ε2": 9.1}, "dip_in_reflectance": {"wavelength_nm": 570, "reflectance_percent": 29}, "interband_ε2": {"0.5 eV": 1.7, "0.75 eV": 1.1, "1 eV": 0.8, "1.25 eV": 1.6, "1.5 eV": 5.3, "2 eV": 8.0, "3 eV": 9.6, "5 eV": 10}, "colour_CIELAB": {"L*": 62, "a*": 7, "b*": -11, "C*": 13}, "sunlight_absorbed_by_an_opaque_piece_percent": 66, "daylight_through_a_10_nm_film_percent": 51, "width_of_hyperbolic_range_eV": 0.36, "absorption_of_a_small_sphere_in_water_um2_per_um3": {"400 to 700 nm": 8.9, "700 to 1350 nm": 2.2}, "mean_interband_ε2_from_800_to_2500_nm": 1.8}, "ground_state": {"method": "r²SCAN", "program": "dft", "energy_above_hull_meV_per_atom": 0, "magnetic_order": "none"}, "notes_on_the_results": {"notes": ["The free electrons' plasma energy is 2.15 eV (2.6 across c and 0.5 along c). The plasmon is given for light polarised across c, where the crystal conducts best. That polarisation's ε₁ first rises through zero at 0.74 eV, but with an ε₂ of 2.8 that is too damped to count as a plasmon. With such a loss a zero counts only if its width is under a fifth of its energy, and this one's width is 0.16 eV, which depends on the assumed damping. The lowest zero that is sharp, or has little loss, is the plasmon at 19.95 eV.", "Up to 8 eV, the mean ε₂ of the transitions between bands has local peaks of 10 at 1.8 eV, 13 at 2.8 eV and 10 at 5.1 eV. For light polarised across c, the ε₂ of the transitions between bands is already over 1 at 0.3 eV, the lowest energy that is looked at, so no onset is given. But it falls under 1 higher up. Counting only energies below 5 eV, it stays there longest from 1.00 eV, and that stretch ends at 1.36 eV. A clear window, in which it stays under 1 just above the plasmon, is looked for only where the plasmon lies under 5 eV.", "At 633 nm, depending on the polarisation, it reflects 36% across c and 31% along c, a contrast of 6 points by the unrounded values.", "Between 0.5 and 5 eV, a small sphere of it in water absorbs with its most prominent peak at 0.67 eV, where its cross-section for each volume is 14 μm² per μm³ and ε is −3.0 + 3.3i for the polarisation that absorbs most. By 5 eV that cross-section has risen further, to 31. The sphere's plasmon needs ε₁ near −3.5 and a small ε₂.", "From 0.3 eV, the lowest energy that is looked at, to 0.66 eV the crystal is hyperbolic: ε₁ is negative for one polarisation and positive for another, and in both larger in size than ε₂. The loss matters least at 0.44 eV, where ε is −23 + 9.7i across c and 11 + 2.2i along c. Its upper end is set by the negative ε₁, and just beyond it ε is −3.0 + 3.3i across c.", "The remaining notes are on the crystal's structure and ground state.", "The crystal's relaxation moved far from the starting structure."]}, "run_times": {"this_property": ["r²SCAN single point with independent-particle optics (11 atoms, 256 k-points, 85 empty bands, k·p interpolation between the k-points): 96 min on 4 vCPUs (Intel Xeon Platinum 8488C)."]}}